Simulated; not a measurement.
{"formula": "Y2RhIn3", "space_group": "Pmm2", "property": "orbital make-up of the electronic states", "method": {"name": "r²SCAN, with Löwdin's projections of the states", "program": "our DFT code", "known_error": "In our tests on 61 crystals, our DFT code and VASP agreed within 0.05 eV on a centre and 1 point on a share nine times in ten, but another choice of orbitals often changes a share by 10 to 60% of itself, and typically moves a centre by 0.1 eV, or by 0.3 for an early metal's d and 0.7 for a metal's p."}, "notes": ["Our DFT code projects the states on free atoms' orbitals, made orthogonal by Löwdin's method, and our own script averages over energy, so counts and shares are approximate.", "A shell's centre is the mean energy of the middle 80% of its filled states, over all its element's atoms, and its marks are the means around their 10% and 90% points. Its count includes its share of the bonds, so a formally empty shell has one too.", "Energies are from the Fermi level, and states are counted down to −12 eV, or −17 for Y 4d, In 5s and In 5p. A shell may have gaps between its marks, so its centre is a mean and needn't be a level. Weight in a distant band can pull a mark far out, and the centre too.", "Densities of states are of both spins, and are converged to about 5%, except beside narrow peaks and in dips. Those at the Fermi level are averaged over about 0.1 eV, so beside a steep edge they take in its tail.", "The rest of the states lies in shells that aren't named, such as most elements' outer s, or in no orbital, as between the atoms. Most metals' empty p shells aren't projected on, so their neighbours' counts and shares take in part of that weight.", "The d shell of Y is wide enough to take in part of the neighbours' states, so its weight in the filled states and at the Fermi level can be too high.", "These states are calculated without spin–orbit coupling, which would split In 5p."], "values": {"filled_shells": {"Y 4d": {"electrons_per_atom": 2.0, "centre_eV": -2.15, "lower_mark_eV": -5.8, "upper_mark_eV": -0.3}, "Rh 4d": {"electrons_per_atom": 8.4, "centre_eV": -2.08, "lower_mark_eV": -3.1, "upper_mark_eV": -0.9}, "In 5s": {"electrons_per_atom": 1.1, "centre_eV": -6.1, "lower_mark_eV": -8.2, "upper_mark_eV": -2.5}, "In 5p": {"electrons_per_atom": 2.2, "centre_eV": -2.64, "lower_mark_eV": -6.3, "upper_mark_eV": -0.6}}, "states_at_the_fermi_level_per_eV_per_atom": 0.51, "mean_states_per_eV_per_atom_in_ranges_from_the_fermi_level": {"−1.5 to 0 eV": 0.62, "−0.3 to 0 eV": 0.59, "0 to 0.3 eV": 0.44, "0 to 1.5 eV": 0.46}, "shares_at_the_fermi_level_percent": {"Y 4d": 37, "In 5p": 36, "Rh 4d": 20, "In 5s": 2, "the rest": 4}, "states_at_the_fermi_level_per_eV_per_atom_of_its_element": {"Y 4d": 0.57, "Rh 4d": 0.61, "In 5s": 0.022, "In 5p": 0.37}}, "structure": {"cell": {"a": 3.637, "b": 4.759, "c": 8.288}, "sites": [["Y", "1a", 0, 0, 0], ["Y", "1b", 0, 0.5, 0.4273], ["Rh", "1c", 0.5, 0, 0.2793], ["In", "1c", 0.5, 0, 0.6038], ["In", "1d", 0.5, 0.5, 0.1279], ["In", "1d", 0.5, 0.5, 0.7883]], "relaxed_in": "r²SCAN", "starting_structure": "a calculated one from the Alexandria database"}, "ground_state": {"method": "r²SCAN", "program": "our DFT code", "energy_above_hull_meV_per_atom": 114, "magnetic_order": "none"}, "notes_on_the_results": {"notes": ["Within 1.5 eV of the Fermi level the density of states, per eV and atom and averaged over about 0.1 eV, is highest (0.87) at the lower end of that range. Within 1.5 eV of the Fermi level it is lowest (0.39) at +1.15 eV."]}, "run_times": {"this_property": ["Our DFT code, r²SCAN single point with density of states (6 atoms, 400 k-points, 2,016-point k-mesh for the density of states): 34 s on 16 vCPUs (AMD EPYC)."]}}